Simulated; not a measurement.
{"formula": "SrAl4O7", "space_group": "Pmn2_1", "property": "Seebeck coefficient against doping and temperature", "of": {"carriers": "electrons"}, "method": {"name": "Boltzmann equation at a constant relaxation time, on HSE06's bands with spin–orbit coupling, as our own script fitted them to its levels and r²SCAN's", "program": "The DFT code and BoltzTraP2 26.3.1", "known_error": "In our only tests with gaps over 1 eV in r²SCAN, on three oxides and TiCoSb, whose gaps reach 2.2 eV, it fell short of all 14 measured coefficients, typically by a third. Our checks add no k-points between the lines that a note describes, so a value can occasionally be off by several times what they show, above all where many bands cross near an edge, as in a supercell."}, "notes": ["Each mass is that of one parabolic band with as many electrons and the same conductivity or Seebeck coefficient.", "The values without an axis are for grains of all orientations side by side.", "While one sign of carrier conducts, the coefficient depends on how the relaxation time changes with energy, and not on its length. The second set of values has scattering in proportion to the density of states, which in doped crystals missed measurements by more, nearly always falling short, and sometimes had the wrong sign.", "The highest power factor is sought among the dopings of 10¹⁷ to 10²¹ per cm³ that give the coefficient the carriers' own sign, and leave the Fermi level within 0.5 eV of the gap.", "Doping only moves the Fermi level in the static crystal's bands, which is crude at 10²¹ per cm³. Phonon drag and polarons are left out, and whether the crystal can be so doped or so heated isn't calculated.", "The remaining notes are on the crystal's structure and ground state.", "The gap in r²SCAN is typically 20 to 30% too narrow, by our tests."], "caution": "Some of these results are doubtful; see the notes after them.", "values": {"net_doping_per_cm3": [1e+18, 1e+19, 1e+20, 1e+21], "seebeck_coefficient_microvolt_per_K": {"300 K": [-384, -195, -59, null], "600 K": [-474, -279, -110, null], "900 K": [-528, -331, -150, null]}, "seebeck_coefficient_with_scattering_by_density_of_states_microvolt_per_K": {"300 K": [-340, -156, -38, null], "600 K": [-427, -234, -76, null], "900 K": [-479, -283, -110, null]}, "seebeck_coefficient_by_axis_microvolt_per_K": {"a": {"300 K": [-384, -195, -60, null], "600 K": [-474, -279, -111, null], "900 K": [-528, -332, -152, null]}, "b": {"300 K": [-384, -195, -59, null], "600 K": [-474, -279, -110, null], "900 K": [-527, -331, -150, null]}, "c": {"300 K": [-384, -195, -59, null], "600 K": [-474, -279, -110, null], "900 K": [-527, -331, -150, null]}}, "conductivity_over_relaxation_time_1e18_per_ohm_m_s": {"300 K": [0.065, 0.65, 6.2, null], "600 K": [0.064, 0.63, 6.1, null], "900 K": [0.062, 0.62, 6.0, null]}, "conductivity_over_relaxation_time_by_axis_1e18_per_ohm_m_s": {"a": {"300 K": [0.065, 0.65, 6.2, null], "600 K": [0.064, 0.63, 6.2, null], "900 K": [0.062, 0.62, 6.1, null]}, "b": {"300 K": [0.066, 0.66, 6.3, null], "600 K": [0.064, 0.64, 6.2, null], "900 K": [0.063, 0.63, 6.1, null]}, "c": {"300 K": [0.064, 0.64, 6.1, null], "600 K": [0.063, 0.63, 6.1, null], "900 K": [0.061, 0.61, 5.9, null]}}, "fermi_level_above_the_conduction_band_bottom_eV": {"300 K": [-0.05, 0.02, 0.18, null], "600 K": [-0.15, -0.03, 0.16, null], "900 K": [-0.28, -0.1, 0.14, null]}, "conductivity_mass_in_electron_masses": {"300 K": [0.43, 0.44, 0.45, null], "600 K": [0.44, 0.44, 0.46, null], "900 K": [0.45, 0.45, 0.47, null]}, "seebeck_mass_in_electron_masses": {"300 K": [0.43, 0.43, 0.43, null], "600 K": [0.43, 0.43, 0.44, null], "900 K": [0.43, 0.43, 0.44, null]}, "highest_power_factor_over_relaxation_time_1e10_W_per_m_K2_s": {"300 K": 2.7, "600 K": 7.6, "900 K": 14}, "doping_at_that_power_factor_per_cm3": {"300 K": 3e+19, "600 K": 7e+19, "900 K": 1e+20}, "seebeck_coefficient_at_that_power_factor_microvolt_per_K": {"300 K": -130, "600 K": -132, "900 K": -133}, "gap_of_these_bands_eV": 5.77}, "structure": {"cell": {"a": 12.759, "b": 5.13, "c": 4.879}, "sites": [["Sr", "2a", 0, 0.1382, 0], ["Al", "4b", 0.1186, 0.6739, 0.4429], ["Al", "4b", 0.249, 0.1751, 0.4315], ["O", "2a", 0, 0.794, 0.327], ["O", "4b", 0.1312, 0.7431, 0.7907], ["O", "4b", 0.1349, 0.3459, 0.3608], ["O", "4b", 0.2235, 0.8589, 0.2882]], "relaxed_in": "r²SCAN", "starting_structure": "a calculated one from the Alexandria database"}, "ground_state": {"method": "r²SCAN", "program": "dft", "energy_above_hull_meV_per_atom": 81, "magnetic_order": "none"}, "notes_on_the_results": {"notes": ["The bands are r²SCAN's, corrected by a fit to HSE06's own levels at 36 k-points. Near the edges the fit misses a point that is left out of it by about 1 meV, on average.", "The bands have a gap of 5.77 eV, against a gap of 4.78 eV in r²SCAN with spin–orbit coupling.", "The sums count the calculated bands' states within 1.2 eV of the band edges, with BoltzTraP2's limit on the Fermi function's argument (fd._FD_XMAX) set to 60. For the second set, our script finds the mean squared velocity at each energy in bins of 0.005 meV, on up to eight randomly shifted k-meshes.", "BoltzTraP2 interpolated the bands from 486 k-points that symmetry leaves distinct, and misses further points near the edges by about 1 meV. The crystal's lattice planes lie up to 12.8 Å apart, so each k-point near a band edge was put on a line of 16 across the zone, at right angles to those planes. As a check, the sums were repeated with lines of half as many, and with a Fourier series that is smoother from one line to the next, each time with other random shifts. That changes the given tables of Seebeck coefficients and conductivities by 2% or less, with a coefficient's size taken as at least 86 μV/K and at most 500.", "A null Seebeck coefficient at one doping is where the Fermi level would lie over 0.5 eV beyond the gap, which wasn't calculated.", "The remaining notes are on the crystal's structure and ground state.", "Another structure of this formula, a measured one (COD 9007445) in space group C2/c, lies 68 meV per atom below the crystal."]}, "run_times": {"this_property": ["r²SCAN+SOC single point with band energies, 5 runs (24 atoms, 32 k-points): from 17 s (bands at 6 k-points) to 1.7 min (bands at 83 k-points) on 16 vCPUs (AMD EPYC), summing to 3.4 min.", "Gaussian-process model of a hybrid's correction to the bands, 3 runs: 2 s each on 4 vCPUs (Intel Xeon), summing to 6 s.", "HSE06+SOC single point with band energies, 2 runs (24 atoms, 12 k-points, light settings): 2.9 min (bands at 12 k-points) and 3.5 min (bands at 18 k-points) on 16 vCPUs (AMD EPYC).", "r²SCAN+SOC single point with band energies, 4 runs (24 atoms, 32 k-points): from 74 s to 3.0 min (both of those: bands at 95 k-points) on 16 vCPUs (Intel Xeon), summing to 8.2 min.", "BoltzTraP2, band interpolation and Boltzmann transport, 3 runs (24 atoms, 34 bands): from 42 s to 84 s (both of those: 486 irreducible k-points) on 4 vCPUs (AMD EPYC), summing to 3.0 min.", "Together these used 5.0 vCPU-hours."]}}